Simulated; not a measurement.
{"formula": "Co7NiSi16", "space_group": "Fm-3m", "property": "dilute substitutional solute", "of": {"solute": "P"}, "method": {"name": "r²SCAN supercell, relaxed in a fixed cell and corrected for its strain", "program": "dft", "known_error": "In pure non-magnetic metals, plain r²SCAN missed 22 measured heats of solution by 0.13 eV on average and up to 0.5, 32 changes of volume by 0.6 Å³ and up to 3.8, with transition metals' the worst, and 18 bindings with a vacancy by 0.07 eV and up to 0.2, and all three heats at saturation were 0.3 to 0.7 eV too high; no compound was checked."}, "notes": ["One atom of P took the place of one of Si or Ni or Co in a supercell of 96 atoms that repeats every 10.6 Å, and the atoms were relaxed in the fixed cell. Each of five unlike sites was calculated.", "No site between the atoms was calculated. Each relaxation kept its starting symmetry, so a lower form with less would have been missed. Zero-point motion and the entropy of vibrations are left out.", "An element's sites are numbered in the order in which the structure lists them."], "values": {"replaces": "Si", "site": ["Si", "32f", 0.1248, 0.1248, 0.1248], "heat_of_solution_from_its_element_eV": -0.22, "chemical_potential_of_the_replaced_atom_for_that_heat_from_its_element_eV": -0.25, "heat_of_solution_at_saturation_eV": 0.23, "change_of_volume_Å3_per_solute_atom": -1.1}, "structure": {"cell": {"a": 10.639}, "sites": [["Co", "4a", 0, 0, 0], ["Co", "24d", 0, 0.25, 0.25], ["Ni", "4b", 0.5, 0.5, 0.5], ["Si", "32f", 0.1248, 0.1248, 0.1248], ["Si", "32f", 0.3737, 0.3737, 0.3737]], "relaxed_in": "r²SCAN", "starting_structure": "an ordered model of a disordered alloy, made by putting other elements into a structure from the Materials Project or the Crystallography Open Database and relaxing it with the learned potential PET-OMat"}, "ground_state": {"method": "r²SCAN", "program": "dft", "energy_above_hull_meV_per_atom": 0, "magnetic_order": "none"}, "notes_on_the_results": {"notes": ["Its heat of solution on Si1 is −0.22 eV, counted from black P (space group Cmce; measured enthalpies usually start from red P or else from white P, which lies higher), so dissolving it gives off heat. That is for the growth of the host that favours the solute most, with a chemical potential, counted from the element at 0 K, of −0.25 eV for Si, in equilibrium with solid Co₃NiSi₈ from our own calculations and solid CoSi from the Materials Project. It would be −0.16 eV on Si2, 0.27 eV on Ni, 0.38 eV on Co1 and 0.57 eV on Co2, in the growth that favours each. So those differences aren't site preferences. In a growth in which the host is poorest in Si, the P prefers the site of Si1 to that of Ni by 1.05 eV. In a growth in which the host is poorest in Ni, the P prefers the site of Si1 to that of Ni by 0.24 eV. In a growth in which the host is poorest in Co, the P prefers the site of Si1 to that of Ni by 0.29 eV. At saturation the heat on Si1 is 0.23 eV, with chemical potentials, counted from the elements at 0 K, of −0.45 eV for P and −0.25 eV for Si, in equilibrium with solid Co₃NiSi₈ from our own calculations, solid CoP₃ from the Materials Project and solid CoSi from the Materials Project. That heat depends on how stable solid Co₃NiSi₈ really is, for which only a predicted structure was used. The higher that is, the less dissolves.", "Relaxing moves the nearest atoms: 4 Co by 0.06 Å inwards on average; 6 Si by 0.03 Å outwards on average. By the cell's stress and the host's bulk modulus, each atom of P would shrink the crystal by 1.1 Å³, or 9% of a mean atom's volume. No moment was put on the solute."]}, "run_times": {"this_property": ["Choice of a supercell: 3 s on 16 vCPUs (Intel Xeon).", "r²SCAN single point, 13 runs: from 8 s (24 atoms, 8×8×8 k-mesh) to 3.0 min (96 atoms, 128 k-points) on 16 vCPUs (AMD EPYC), summing to 16 min.", "r²SCAN relaxation in a fixed cell, 10 runs (96 atoms, 3×3×3 k-mesh): from 29 s to 78 s (both of those: 4 steps) on 16 vCPUs (AMD EPYC), summing to 8.7 min.", "Together these used 6.7 vCPU-hours.", "Its runs, timed or not, include those on the perfect crystal, but not any shared ones behind its elements' energies and its competing phases."]}}